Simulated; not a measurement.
{"formula": "RuSbTe", "space_group": "Pmn2_1", "property": "relaxed structure and formation energy", "method": {"name": "r²SCAN", "program": "dft", "known_error": "On compounds other than oxides and halides in our tests, it missed measured formation enthalpies by 0.06 eV per atom and volumes by 1.6% on average. Its competing phases and elements may have used any of our builds. Put on one zero, their energies agreed within 0.13 meV per atom in nine of ten, but about one magnetic run in fifty ended in another state."}, "notes": ["A learned potential took the relaxation's first steps, and DFT finished it. No distortion of lower symmetry was looked for, except any that an order of spins or orbitals brings, so the crystal may be unstable against one.", "The values with spin–orbit coupling rest on a further run, with no atom moved. All the others leave it out.", "The hull is built from a list of measured and predicted phases of these elements, in the same method. Most of those were relaxed by a learned potential and then loosely by DFT, which in a few left the potential's cell as it was.", "In our tests the cohesive energies of 22 transition metals missed by 0.4 eV per atom on average, and a compound carries its elements' errors in proportion.", "The states at the Fermi level are averaged over about 0.1 eV.", "The formation energy is relative to hcp Ru, rhombohedral Sb and trigonal Te."], "caution": "Some of these results are doubtful; see the notes after them.", "values": {"formation_energy_eV_per_atom": -0.285, "energy_above_hull_meV_per_atom": 94, "cohesive_energy_eV_per_atom": 3.99, "band_gap_eV": 0.0, "states_at_fermi_level_per_eV_per_atom": 0.47, "unenhanced_sommerfeld_coefficient_mJ_per_K2_per_mol_of_atoms": 1.11, "density_g_per_cm3": 8.58, "volume_Å3_per_atom": 22.6, "magnetic_order": "none", "formation_energy_with_spin_orbit_eV_per_atom": -0.279, "band_gap_with_spin_orbit_eV": 0.0, "states_at_fermi_level_with_spin_orbit_per_eV_per_atom": 0.47, "dimensions_of_bonding": 3, "is_polar": true, "nearest_neighbours_Å": {"Ru–Sb": 2.61, "Ru–Te": 2.63}, "neighbours": {"Ru": "3 Sb (1 at 2.61 and 2 at 2.67 Å) and 3 Te (2 at 2.63 and 1 at 2.64 Å)", "Sb": "3 Ru (1 at 2.61 and 2 at 2.67 Å) and 1 Te at 2.91 Å [4 more Te at 3.62 to 3.70 Å]", "Te": "3 Ru (2 at 2.63 and 1 at 2.64 Å) and 1 Sb at 2.91 Å"}, "shortest_distances_of_other_pairs_Å": {"Ru–Ru": 3.68, "Sb–Sb": 3.68}, "lowest_mixture_of_other_formulas": [{"formula": "RuSb2", "space_group": "Pnnm", "share_of_atoms": 0.5, "formation_energy_eV_per_atom": -0.286, "structure_is_from": "the Materials Project"}, {"formula": "RuTe2", "space_group": "Pnnm", "share_of_atoms": 0.5, "formation_energy_eV_per_atom": -0.398, "structure_is_from": "the Materials Project"}], "energy_above_that_mixture_meV_per_atom": 57}, "measured": ["Measured on RuSbTe (P21/c): band gap 0.5 eV (thermal gap, from data above 500 K, resistivity vs temperature).", "Measured on RuSbTe (P21/c): band gap 0.5 eV.", "Measured on RuSbTe (arsenopyrite type, P21/c): density 8.87 g/cm³ (298 K, X-ray density)."], "structure": {"cell": {"a": 3.676, "b": 5.626, "c": 6.557}, "sites": [["Ru", "2a", 0, 0.2448, 0], ["Sb", "2a", 0, 0.4564, 0.3541], ["Te", "2a", 0, 0.0531, 0.6325]], "relaxed_in": "r²SCAN", "before_relaxation": {"source": "a calculated one from the Open Quantum Materials Database", "space_group": "Pmn2_1", "cell": {"a": 3.673, "b": 5.658, "c": 6.59}, "sites": [["Ru", "2a", 0, 0.2444, 0], ["Sb", "2a", 0, 0.4566, 0.3532], ["Te", "2a", 0, 0.0543, 0.6333]]}}, "notes_on_the_results": {"notes": ["Through its 3 Te, Ru shares corners with 6 Ru (Ru–Te–Ru 88 to 124°). That count leaves out Sb.", "The crystal lies 94 meV per atom above another structure of this formula, one from our own calculations in space group P2_1/c. That structure has a formation energy of −0.379 eV per atom and 22.4 Å³ per atom, and is listed with 12 atoms in its primitive cell. On its own mesh of k-points, that structure's gap is 1.0 eV in r²SCAN.", "Another structure of this formula, one from the Materials Project in space group P2_1/c, lies 76 meV per atom below the crystal.", "No lower state came from starting with parallel or opposed spins."]}, "run_times": {"relaxation_and_ground_state": ["The learned potential PET-MAD, first guess at the structure, which DFT may not use (6 atoms): 13 s on 4 vCPUs (Intel Xeon).", "r²SCAN single point, 11 runs: from 9 s (6 atoms, 224 k-points, light settings) to 30 s (12 atoms, 112 k-points, spin-polarised, light settings) on 4 vCPUs (Intel Xeon), summing to 3.7 min.", "r²SCAN single point, 2 runs (12 atoms, spin-polarised, light settings): 12 s (135 k-points) and 17 s (120 k-points) on 16 vCPUs (Intel Xeon).", "r²SCAN relaxation (6 atoms, 280 k-points, 7 steps): 36 s on 4 vCPUs (Intel Xeon).", "r²SCAN single point with band energies (6 atoms, 320 k-points, bands at 282 k-points): 8 s on 16 vCPUs (Intel Xeon).", "r²SCAN single point with density of states (6 atoms, 160 k-points, 1,280-point k-mesh for the density of states): 18 s on 4 vCPUs (Intel Xeon).", "r²SCAN+SOC single point with density of states (6 atoms, 160 k-points, 1,280-point k-mesh for the density of states): 32 s on 16 vCPUs (Intel Xeon).", "Together these used 38 vCPU-minutes."]}}